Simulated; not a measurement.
{"formula": "Ag3ZnGaAl", "space_group": "P2_1/m", "property": "orbital make-up of the electronic states", "method": {"name": "r²SCAN, with Löwdin's projections of the states", "program": "our DFT code", "known_error": "In our tests on 61 crystals, our DFT code and VASP agreed within 0.05 eV on a centre and 1 point on a share nine times in ten, but another choice of orbitals often changes a share by 10 to 60% of itself, and typically moves a centre by 0.1 eV, or by 0.3 for an early metal's d and 0.7 for a metal's p."}, "notes": ["Our DFT code projects the states on free atoms' orbitals, made orthogonal by Löwdin's method, and our own script averages over energy, so counts and shares are approximate.", "A shell's centre is the mean energy of the middle 80% of its filled states, over all its element's atoms, and its marks are the means around their 10% and 90% points. Its count includes its share of the bonds, so a formally empty shell has one too.", "In our tests against measurement (in arXiv:1505.05245 and arXiv:2007.11150), r²SCAN put the d states of Zn and Cd 1.6 to 3.2 eV too high.", "Energies are from the Fermi level, and states are counted down to −12 eV, or −17 for Zn 3d, Ga 4s, Ga 4p and Al 3p. A shell may have gaps between its marks, so its centre is a mean and needn't be a level. Weight in a distant band can pull a mark far out, and the centre too.", "Densities of states are of both spins, and are converged to about 5%, except beside narrow peaks and in dips. Those at the Fermi level are averaged over about 0.1 eV, so beside a steep edge they take in its tail."], "caution": "Some of these results are doubtful; see the notes after them.", "values": {"filled_shells": {"Ag 4d": {"electrons_per_atom": 9.8, "centre_eV": -5.49, "lower_mark_eV": -6.7, "upper_mark_eV": -4.2}, "Zn 3d": {"electrons_per_atom": 10.0, "centre_eV": -7.83, "lower_mark_eV": -8.2, "upper_mark_eV": -7.1}, "Ga 4s": {"electrons_per_atom": 1.2, "centre_eV": -6.15, "lower_mark_eV": -10.6, "upper_mark_eV": -1.2}, "Ga 4p": {"electrons_per_atom": 2.4, "centre_eV": -4.3, "lower_mark_eV": -8.8, "upper_mark_eV": -0.8}, "Al 3p": {"electrons_per_atom": 2.4, "centre_eV": -4.16, "lower_mark_eV": -8.2, "upper_mark_eV": -0.8}}, "states_at_the_fermi_level_per_eV_per_atom": 0.27, "mean_states_per_eV_per_atom_in_ranges_from_the_fermi_level": {"−1.5 to 0 eV": 0.27, "−0.3 to 0 eV": 0.28, "0 to 0.3 eV": 0.28, "0 to 1.5 eV": 0.3}, "shares_at_the_fermi_level_percent": {"Al 3p": 18, "Ga 4p": 18, "Ag 4d": 9, "Ga 4s": 6, "the rest": 49}, "states_at_the_fermi_level_per_eV_per_atom_of_its_element": {"Ag 4d": 0.046, "Zn 3d": 0.006, "Ga 4s": 0.1, "Ga 4p": 0.29, "Al 3p": 0.29}}, "structure": {"cell": {"a": 8.405, "b": 2.959, "c": 8.319, "beta": 108.71}, "sites": [["Ag", "2e", 0.1171, 0.25, 0.4392], ["Ag", "2e", 0.6309, 0.25, 0.957], ["Ag", "2e", 0.6313, 0.25, 0.3015], ["Zn", "2e", 0.6187, 0.25, 0.623], ["Ga", "2e", 0.1231, 0.25, 0.1204], ["Al", "2e", 0.1308, 0.25, 0.7912]], "relaxed_in": "r²SCAN", "starting_structure": "a calculated one from the Alexandria database"}, "ground_state": {"method": "r²SCAN", "program": "our DFT code", "energy_above_hull_meV_per_atom": 56, "magnetic_order": "none"}, "notes_on_the_results": {"notes": ["Within 1.5 eV of the Fermi level the density of states, per eV and atom and averaged over about 0.1 eV, is highest (0.32) at +0.95 eV. Within 1.5 eV of the Fermi level it is lowest (0.22) at −0.50 eV.", "The rest of the states lies in shells that aren't named, such as most elements' outer s, or in no orbital, as between the atoms. At the Fermi level it is so large that the named shells are a poor description. Most metals' empty p shells aren't projected on, so their neighbours' counts and shares take in part of that weight."]}, "run_times": {"this_property": ["Our DFT code, r²SCAN single point with density of states (12 atoms, 300 k-points, 1,782-point k-mesh for the density of states): 49 s on 16 vCPUs (AMD EPYC)."]}}